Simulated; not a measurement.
{"material": "amorphous SiO₂", "defect": "Mn in place of Si", "method": "These results are calculated by density functional theory, in the hybrid HSE06 unless a key names another functional. The film is modelled by 6 periodic cells, with no surface, which were chosen from 12 for a low energy, a wide gap and few dangling bonds. First the learned potential PET-MAD-S 1.6 quenched them from the melt at about 80 K/ps, with springs to keep hot anions from pairing. r²SCAN then aged each by keeping whichever of over 100 local disturbances lowered it, and r²SCAN+rVV10 relaxed it to zero stress. Plain r²SCAN then relaxed its atoms once more. Each site is a random Si atom of a cell. The film only relaxes about the defect, and isn't melted or annealed with it, so an impurity that was there during growth may be bonded otherwise. Our plane-wave PAW DFT code relaxed each charge at fixed volume and spin, first in r²SCAN (500 eV) from distorted starts and from the neighbouring charges' structures, and then in HSE06 (450 eV) from the best of those, at the k-point (¼, ¼, ¼), with Γ too for the band edges. Spin–orbit coupling and zero-point motion are left out. Charged cells have Kumagai and Oba's correction, and vertical levels that of Gake et al., both in our own code, with the film's dielectric constants from perturbation theory in r²SCAN, at Γ in one to three of its cells.", "known_error": "In our tests, mostly on vacancies, H and main-group guests in oxides and nitrides, a site's thermodynamic level in HSE06 moved by 0.05 eV in VASP at the same structures (root mean square), by 0.2 in a cell four times as large, and by 0.2 with 60% more starts, which moved a mean of six sites by 0.1. Most hardly moved, and a few by 1 eV or more. Those starts moved HSE06's vertical levels by 0.4 eV, and formation energies in both HSE06 and r²SCAN by 0.2, apart from two sites in Si₃N₄. Where we compared them, HSE06's gaps of such cells lay from about 1.5 eV under measured ones (SiO₂ and AlN) to about 1 over (Nb₂O₅), so whether a level near an edge is in a real film's gap isn't settled.", "check_against_measurements": "In HSE06, eleven vertical levels in amorphous oxides were 0.9 eV from measured absorption, photoemission and detrapping energies (root mean square), which misses our bar of 0.6, though an absorption also has the attraction that these leave out. The error in a change was 1.2 eV, against 2.1 for predicting none. HSE06's thermodynamic levels in two silicate glasses failed against redox potentials in melts: under 80% of pairs were in order, and changes were worse than predicting none. A melt compensates each charge and these cells don't, and the errors follow the defect's charge, by about 1 eV for each unit.", "warnings": ["Some of these results are doubtful; see the notes after them."], "definitions": "A level is the Fermi level at which two relaxed charges are equal in energy, whatever barrier lies between them. A vertical level keeps the atoms of its first charge, and has no attraction between electron and hole. Each method's edges are its own highest filled and lowest empty levels of the same cell with nothing added. They can be tail states, and they and the film's own traps can lie on the miscoordinated atoms that a fast quench leaves. U is the level at which a charge gains an electron less that at which it loses one. It is given only at sites where every carrier is on or beside the defect, and the spin on the Mn changes in both steps with no bond between anions made or broken, so its mean needn't be the difference of the mean levels. A carrier counts as spread if under about half of it lies in a sphere of 15 atoms' volume. So small a cell can't hold a shallow, hydrogen-like state. A state with no unpaired electron is spin-restricted. Each method has its own state of each charge, which is the lowest that it found, except that one with a spread carrier has to be 0.7 eV lower to count, and one with a carrier trapped elsewhere 0.5 eV. Charges that weren't tried can be lower, as the film itself can trap further carriers. A bond is any contact within 0.45 Å of the covalent radii's sum that no third atom bridges at over 80°. Formation energies have the Fermi level at the method's own valence edge, and exchange atoms with δ-Mn and Si. They leave out what the glass itself gained, where undoing the defect shows a gain. If the Mn held all the change, its formal valence would be the charge plus 4.", "charges_tried": ["+1", "0", "−1", "−2"], "sites": 6, "levels": [{"charges": "+1/0", "above_valence_edge_in_hse06_ev": {"mean": 1.25, "standard_deviation": 0.22, "sites": 6}, "below_conduction_edge_in_hse06_ev": {"mean": 6.24, "standard_deviation": 0.2, "sites": 6}, "above_valence_edge_by_site_in_hse06_ev": [1.47, 1.1, 1.43, 1.25, 0.9, 1.34], "above_valence_edge_in_r2scan_ev": {"mean": 0.97, "standard_deviation": 0.21, "sites": 6}}, {"charges": "0/−1", "above_valence_edge_in_hse06_ev": {"mean": 3.38, "standard_deviation": 0.23, "sites": 6}, "below_conduction_edge_in_hse06_ev": {"mean": 4.11, "standard_deviation": 0.2, "sites": 6}, "above_valence_edge_by_site_in_hse06_ev": [3.66, 3.54, 3.48, 3.31, 3.01, 3.27], "above_valence_edge_in_r2scan_ev": {"mean": 3.06, "standard_deviation": 0.22, "sites": 6}}, {"charges": "−1/−2", "above_valence_edge_in_hse06_ev": {"mean": 5.98, "standard_deviation": 0.29, "sites": 6}, "below_conduction_edge_in_hse06_ev": {"mean": 1.51, "standard_deviation": 0.28, "sites": 6}, "above_valence_edge_by_site_in_hse06_ev": [6.19, 5.99, 6.09, 5.4, 6.05, 6.18], "above_valence_edge_in_r2scan_ev": {"mean": 5.41, "standard_deviation": 0.27, "sites": 6}}], "vertical_levels": [{"from_charge": "+1", "to_charge": "0", "above_valence_edge_in_hse06_ev": {"mean": 2.69, "standard_deviation": 0.23, "sites": 6}, "below_conduction_edge_in_hse06_ev": {"mean": 4.8, "standard_deviation": 0.21, "sites": 6}, "above_valence_edge_by_site_in_hse06_ev": [2.89, 2.55, 2.92, 2.76, 2.31, 2.73]}, {"from_charge": "0", "to_charge": "+1", "above_valence_edge_in_hse06_ev": {"mean": -0.05, "standard_deviation": 0.2, "sites": 6}, "below_conduction_edge_in_hse06_ev": {"mean": 7.54, "standard_deviation": 0.18, "sites": 6}, "above_valence_edge_by_site_in_hse06_ev": [0.2, -0.19, 0.06, -0.08, -0.35, 0.08], "notes_on_hse06": ["At 3 of the 6 sites it lies within the valence band."]}, {"from_charge": "0", "to_charge": "−1", "above_valence_edge_in_hse06_ev": {"mean": 4.94, "standard_deviation": 0.17, "sites": 6}, "below_conduction_edge_in_hse06_ev": {"mean": 2.55, "standard_deviation": 0.14, "sites": 6}, "above_valence_edge_by_site_in_hse06_ev": [5.06, 5.12, 5.06, 4.92, 4.69, 4.8]}, {"from_charge": "−1", "to_charge": "0", "above_valence_edge_in_hse06_ev": {"mean": 1.96, "standard_deviation": 0.24, "sites": 6}, "below_conduction_edge_in_hse06_ev": {"mean": 5.53, "standard_deviation": 0.2, "sites": 6}, "above_valence_edge_by_site_in_hse06_ev": [2.35, 2.09, 1.93, 1.9, 1.63, 1.87]}, {"from_charge": "−1", "to_charge": "−2", "above_valence_edge_in_hse06_ev": {"mean": 7.86, "standard_deviation": 0.19, "sites": 6}, "below_conduction_edge_in_hse06_ev": {"mean": -0.36, "standard_deviation": 0.18, "sites": 6}, "above_valence_edge_by_site_in_hse06_ev": [8.05, 7.63, 8.09, 7.73, 7.75, 7.87], "notes_on_hse06": ["At all 6 sites it lies within the conduction band."]}, {"from_charge": "−2", "to_charge": "−1", "above_valence_edge_in_hse06_ev": {"mean": 4.31, "standard_deviation": 0.33, "sites": 6}, "below_conduction_edge_in_hse06_ev": {"mean": 3.19, "standard_deviation": 0.32, "sites": 6}, "above_valence_edge_by_site_in_hse06_ev": [4.41, 4.44, 4.37, 3.65, 4.4, 4.55]}], "u_by_charge_in_hse06_ev": {"0": {"mean": 2.13, "standard_deviation": 0.18, "sites": 6}, "−1": {"mean": 2.6, "standard_deviation": 0.34, "sites": 6}}, "states_in_hse06": [{"charge": "+1", "sites_by_where_its_carriers_lie": {"on or beside the defect": 6}, "sites_where_it_is_the_lowest_of_the_charges_tried_somewhere_in_the_gap": 6, "sites_by_unpaired_electrons": {"2": 6}, "sites_by_element_with_most_spin": {"Mn": 6}, "spin_on_the_added_Mn_where_the_state_has_unpaired_electrons": {"mean": 1.78, "standard_deviation": 0.06, "sites": 6}, "bonds_of_the_added_Mn": {"O": {"mean_number": 4.2, "mean_length_angstrom": 1.69}}, "formation_energy_in_r2scan_ev": {"mean": 3.88, "standard_deviation": 0.21, "sites": 6}}, {"charge": "0", "sites_by_where_its_carriers_lie": {"on or beside the defect": 6}, "sites_where_it_is_the_lowest_of_the_charges_tried_somewhere_in_the_gap": 6, "sites_by_unpaired_electrons": {"3": 6}, "sites_by_element_with_most_spin": {"Mn": 6}, "spin_on_the_added_Mn_where_the_state_has_unpaired_electrons": {"mean": 2.73, "standard_deviation": 0.03, "sites": 6}, "bonds_of_the_added_Mn": {"O": {"mean_number": 4.2, "mean_length_angstrom": 1.77}}, "formation_energy_in_r2scan_ev": {"mean": 4.85, "standard_deviation": 0.26, "sites": 6}}, {"charge": "−1", "sites_by_where_its_carriers_lie": {"on or beside the defect": 6}, "sites_where_it_is_the_lowest_of_the_charges_tried_somewhere_in_the_gap": 6, "sites_by_unpaired_electrons": {"4": 6}, "sites_by_element_with_most_spin": {"Mn": 6}, "spin_on_the_added_Mn_where_the_state_has_unpaired_electrons": {"mean": 3.66, "standard_deviation": 0.01, "sites": 6}, "bonds_of_the_added_Mn": {"O": {"mean_number": 4.2, "mean_length_angstrom": 1.86}}, "formation_energy_in_r2scan_ev": {"mean": 7.91, "standard_deviation": 0.36, "sites": 6}}, {"charge": "−2", "sites_by_where_its_carriers_lie": {"on or beside the defect": 6}, "sites_where_it_is_the_lowest_of_the_charges_tried_somewhere_in_the_gap": 6, "sites_by_unpaired_electrons": {"5": 6}, "sites_by_element_with_most_spin": {"Mn": 6}, "spin_on_the_added_Mn_where_the_state_has_unpaired_electrons": {"mean": 4.62, "standard_deviation": 0.02, "sites": 6}, "bonds_of_the_added_Mn": {"O": {"mean_number": 4.0, "mean_length_angstrom": 2.01}}, "formation_energy_in_r2scan_ev": {"mean": 13.32, "standard_deviation": 0.5, "sites": 6}}], "film": {"cells": 6, "atoms_in_a_cell": {"O": 72, "Si": 36}, "atoms_of_all_its_cells_by_number_of_bonds_in_r2scan": {"O": {"2": 432}, "Si": {"4": 216}}, "density_in_r2scan_rvv10_g_per_cm3": 2.26, "static_dielectric_constant_in_r2scan": 3.8, "electronic_dielectric_constant_in_r2scan": 2.14, "gap_in_hse06_ev": 7.49, "gap_in_r2scan_ev": 6.37, "cells_found_to_trap_one_hole_stably_with_nothing_added_in_hse06": "2 of 6", "cells_found_to_trap_one_electron_stably_with_nothing_added_in_hse06": "1 of 6"}, "notes_on_the_results": {"warnings": ["HSE06 often shares a hole between two O in silica, as at five of our six sites of Al there, where spin resonance finds it on one."]}, "run_times": ["a batch of r²SCAN relaxations in our DFT code, 90 runs (108 atoms): 15 to 1,069 s each on 16 vCPUs (AMD EPYC, Intel Xeon).", "a batch of r²SCAN single points in our DFT code, 6 runs (108 atoms): 9 to 12 s each on 16 vCPUs (AMD EPYC).", "a batch of HSE06 relaxations in our DFT code, 36 runs (108 atoms): 53 to 544 s each on 16 vCPUs (AMD EPYC, Intel Xeon).", "a batch of HSE06 single points in our DFT code, 12 runs (108 atoms): 28 to 1,635 s each on 16 vCPUs (AMD EPYC)."]}